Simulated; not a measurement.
{"fragment": "CH3F", "formula": "CH3F", "face": "CoSi₂(111)", "about": "Part of a network of reactions for the thermal atomic layer deposition of CoSi2 on itself. The slab was cut from the crystal at rev-vdW-DF2's lattice (a = 5.349 Å), and is 10.7 Å thick, with its lowest 50% of atoms held and Si outermost. In rev-vdW-DF2 it had the lowest surface energy of 18 endings of 9 low-index faces that aren't polar, each in its smallest cell, at chemical potentials midway between those of the film's equilibria with its two neighbouring solids. In rev-vdW-DF2's tests of this slab with Cl, CO and an adatom, a finer k-mesh than the energies' moved an energy of adsorption by up to 0.02 eV (1.6%), a wider cell (where the site was the same) by 0.01 eV (1.2%), and more held layers by 0.09 eV (7.5%), where the percentages are of those energies' mean size.", "method": "Plane-wave PAW DFT. rev-vdW-DF2 made the structures and vibrations, from starts that learned potentials proposed, and r²SCAN+rVV10, optB88-vdW and RPBE are single points on those structures. optB88-vdW is close kin to rev-vdW-DF2, so their agreement shows little, and RPBE has no dispersion, so it binds large fragments too weakly. A star marks what is adsorbed. Each fragment is alone in its cell on a clean face, where a film that grows is crowded and rough. Energies are electronic, with no zero-point energy unless they say so. The slab is Co36Si72, with its lowest 54 atoms held, in a cell of 1.12 nm² by 27.5 Å, with a dipole correction. Its k-mesh is 2×2 shifted for structures and 3×3 shifted for energies, which are extrapolated from a Gaussian smearing of 0.2 eV. Each energy had a search for lower electronic states. rev-vdW-DF2's also tested for a magnet, and the other methods have spin only where it found one. Free molecules and solids were relaxed in rev-vdW-DF2 too, in cells and meshes of their own, and each method has one cutoff for them and the slab. Atoms count as bonded within 1.22 times the sum of their covalent radii plus 0.1 Å, and hollows of different stacking aren't told apart. Wavenumbers are with the slab held still, so by the reduced mass the stretch of a bond to one of its atoms is too low, by up to about half where that atom is much the lighter.", "search": "The learned potential PET-MAD relaxed 40 starts, which were made by docking it at random sites. It then tried 16 changes to the lowest. Another learned potential relaxed 96 more starts. DFT relaxed 5 of the proposed structures.", "known_errors": ["Against 9 binding energies of H, O and small molecules on Ru, Rh and Ir, derived from measurements, the mean absolute error was 0.33 eV (29% of the mean size) in rev-vdW-DF2, 0.49 (43%) in r²SCAN+rVV10, 0.33 (29%) in optB88-vdW and 0.29 (25%) in RPBE. In rev-vdW-DF2, all of them were too strong. RPBE's error is mostly that of NH₃ and two alkanes, which it binds too weakly or not at all. In rev-vdW-DF2, 7 differences between them of over 0.2 eV (0.61 on average) were 25% off, and 100% had the right sign. So rev-vdW-DF2 missed our pass mark (0.2 eV and 25%, with differences under 50% off and 85% right in sign). Trends between faces are barely tested. No measured case had a halogen, a precursor or a large ligand, or was on Mo or a compound.", "A random 75 early fragments were searched again, about three times as hard and from another seed. In rev-vdW-DF2 that found a state over 0.1 eV lower (3% of a mean formation energy) in 6 of them, by at most 0.8 eV. The larger ones among them had had about 50 to 65 starts on PET-MAD, where later ones have 112."], "adsorption_energy_eV": {"reaction": "CH3F(g) → CH3F*", "rev-vdW-DF2": -0.19, "r²SCAN+rVV10": -0.2, "optB88-vdW": -0.23, "RPBE": 0.07, "range": "0.30 eV, 174% of their mean size (0.04 eV without RPBE)", "signs": "differ, but only by RPBE's"}, "formation_energy_eV": {"reaction": "CH4(g) + HF(g) → CH3F* + H2(g)", "rev-vdW-DF2": 0.93, "r²SCAN+rVV10": 1.0, "optB88-vdW": 0.84, "RPBE": 1.28, "range": "0.44 eV, 43% of their mean size (0.16 eV without RPBE)", "signs": "agree"}, "desorption": {"about": "Whole, by detailed balance with an ideal gas, assuming that every collision sticks with no barrier, on 15 sites a nm². It may react sooner. The adsorbate's atoms vibrate harmonically on a rigid slab, with imaginary modes and those under 50 cm⁻¹ raised to that, which understates the entropy of what is loosely bound.", "°C": [200, 300, 400], "rev-vdW-DF2_zero_point_change_on_adsorbing_eV": 0.02, "free_energy_of_adsorption_at_10_Pa_eV": {"rev-vdW-DF2": [0.77, 0.95, 1.14], "r²SCAN+rVV10": [0.76, 0.94, 1.12], "optB88-vdW": [0.73, 0.91, 1.09]}, "log10_rate_constant_per_s": {"rev-vdW-DF2": [12.4, 12.5, 12.6], "r²SCAN+rVV10": [12.2, 12.4, 12.5], "optB88-vdW": [11.9, 12.1, 12.2], "range": [0.5, 0.4, 0.4]}, "unbound_at_this_structure_or_too_weakly_bound_for_a_rate_in": ["RPBE"]}, "in_rev-vdW-DF2": {"bonded": "no bond to the slab", "bonds_to_the_slab_Å": "none, and the nearest contact is 2.86 Å", "own_bonds_Å": {"C1–H2": 1.1, "C1–H3": 1.1, "C1–H4": 1.1, "C1–F5": 1.41}, "bader_charge_e": -0.03, "bader_charges_e": {"C1": 0.53, "H2": 0.03, "H3": 0.03, "H4": 0.03, "F5": -0.65}, "work_function_eV": {"clean": 5.15, "with_it": 4.86}, "largest_move_of_a_slab_atom_Å": 0.01, "wavenumbers_cm-1": "27 32 46 59 62 101 978 1148 1150 1422 1433 1436 2940 3023 3039", "poses_and_their_eV_above_it_on_the_structures_mesh": [["no bond to the slab", 0.0], ["no bond to the slab", 0.02]], "structure_Å": "C1 0.00 0.00 3.27; H2 -0.88 0.33 2.70; H3 0.21 -1.06 3.07; H4 -0.15 0.17 4.34; F5 1.11 0.76 2.85"}, "run_times": ["a search for a fragment's poses with the learned potential PET-MAD (113 atoms): 315 s on 16 vCPUs (AMD EPYC).", "relaxations with a learned potential, and not DFT (113 atoms): 13 s on one shared H100.", "rev-vdW-DF2 relaxation of a slab, 6 runs (108 to 113 atoms): 32 to 326 s each on 16 vCPUs (AMD EPYC, Intel Xeon).", "rev-vdW-DF2 single point on a slab, with a search for lower electronic states, 3 runs (108 to 113 atoms): 19 to 362 s each on 16 vCPUs (AMD EPYC).", "r²SCAN+rVV10 single point on a slab, with a search for lower electronic states, 2 runs (108 to 113 atoms): 115 to 241 s each on 16 vCPUs (AMD EPYC).", "optB88-vdW single point on a slab, with a search for lower electronic states, 2 runs (108 to 113 atoms): 45 to 59 s each on 16 vCPUs (AMD EPYC).", "RPBE single point on a slab, with a search for lower electronic states, 2 runs (108 to 113 atoms): 34 to 51 s each on 16 vCPUs (AMD EPYC).", "rev-vdW-DF2 force constants of an adsorbate by finite differences in the DFT code (113 atoms): 590 s on 16 vCPUs (Intel Xeon)."]}